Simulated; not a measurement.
{"film": "amorphous In–Ga oxide (In:Ga = 1:1)", "defect": "two H in an oxygen vacancy", "method": "Plane-wave PAW DFT in VASP 6.6.1, with the potentials In_d, Ga_d_GW, Zn, O and H, at 450 eV, in a periodic amorphous cell of about 72 metal atoms, made self-consistent at the one k-point (¼, ¼, ¼). Each run begins with a rough one in PBEsol, which in a charged cell gives a BRMIX warning, as it starts from neutral atoms. Every run is a single point at a structure that r²SCAN relaxed in our DFT code, in a cell that a learned potential had quenched. A defect's structure is a minimum from a search about one site. It needn't be the lowest there, nor its charge the stable one. The cell has one defect for about 100 O, and a uniform background cancels any charge. Its O are matched to the perfect film's by the least movement, which also names any vacant site, and a distance from the defect is from the nearest of that site and its H. r²SCAN and LAK are meta-GGAs, and HSE06 is a screened hybrid. A quadrupole coupling, as NMR sees it, is C_Q = eQV_zz/h, where V_zz is the largest principal value in size of the electric field gradient at the nucleus, with the atoms at rest and no spin. η is that tensor's asymmetry, from 0 to 1, and near 1 the sign of C_Q means little. Q is 2.85783 for ²H, −25.58 for ¹⁷O, 772 for ¹¹⁵In, 107 for ⁷¹Ga and 122 for ⁶⁷Zn, in mb (Pyykkö, Mol. Phys. 116, 1328, 2018), the last good to 8%. The cores are frozen, so their polarisation is left out. The atoms described are any H, any hydroxyl's O, the nearest metal to any H on metal and, where electrons are trapped, the nearby metal or pair of metals whose spheres gain most s electrons in r²SCAN. Beside an H, those must also match the metals that hold the electrons in our DFT code. If that leaves no O or no metal, the most changed one is added, which is that within 4 Å whose 1s level the defect moves most, up or down. In, Ga and Zn count as bonded to O within 2.65, 2.35 and 2.5 Å, and to H within 2.45, 2.2 and 2.25, and H to O within 1.3.", "film's_making": "The film is modelled by 8 cubic, periodic and stoichiometric cells of 180 atoms, with no surface and no hydrogen of their own. A learned potential cooled each from a melt, at 10 K/ps from 1,900 to 700 K, at no pressure. r²SCAN relaxed the cells to zero pressure, though a cube keeps a shear stress of about 1 GPa, and aged them: it put a vacancy (neutral, and +2) or a proton at each O, or a hydride beside each metal atom, relaxed, undid that and relaxed again, and kept any form that was over 0.04 eV lower with no O–O or metal–metal bond. A wider search can still find lower ones. A sputtered or ALD film isn't made so, and its structure may differ.", "known_errors": "Against PySCF's r²SCAN with all electrons in 11 small molecules, the gradients at In, Ga and Zn were on average 10 to 12% too small with the usual potentials, and 2 to 4% with semicore ones, which free the next s and p shells. With either they were about 4% too small at O, and 3% too large at H. In four cells of amorphous InGaZnO₄, semicore potentials raised In's by 10%, Ga's by 9% and Zn's by 4%. No value here is corrected for that. In five defects' cells with the usual potentials, a cutoff of 600 eV or four k-points moved an element's in r²SCAN by under 1% on average. No larger cell was tried, and no second code has repeated a film.", "lab_check": "Against seven measured couplings of Zn, Ga and O in crystalline oxides and hydroxides, r²SCAN's median miss was 20%, which misses our bar of 15%, LAK's 20% and HSE06's 18%. r²SCAN's were 20 to 26% too small at three Ga, 43% at the one Zn, and up to 17% too large at three O. With semicore potentials, which we tried afterwards, its median miss was 18%. We found none at In or H, or in a film.", "series": "Quadrupole couplings: pairs of H in oxygen vacancies in amorphous In–Ga oxide (In:Ga = 1:1)", "cell": {"name": "cell 4, site 131", "atoms_with_no_defect": "In36 Ga36 O108", "side_Å": 13.31, "film's_density_g/cm³": 6.02}, "charge": "0", "hydrogen_is": "two H on metals", "metals_about_the_vacant_site_in_the_perfect_film": "In2Ga", "atoms_within_4_Å_of_the_defect_or_described_below,_by_their_numbers_in_this_cell,_xyz_in_Å": "the vacant site: -1.22 1.17 -1.47; H 179: 0.00 0.00 0.00; H 180: -1.41 1.44 -1.67; Ga 51: -1.16 2.35 -2.98; In 29: -0.28 1.72 0.36; In 7: -2.87 -0.06 -0.68; O 100: -2.25 0.91 1.16; O 150: -4.10 1.11 -1.92; O 103: 1.32 2.27 -0.91; O 115: -2.04 -1.83 0.57; O 131: 1.60 -0.52 -2.26; O 127: -1.48 4.12 -2.56; O 148: -2.35 1.95 -4.33; O 109: 0.35 1.85 -3.90; O 136: 2.36 -0.24 1.68; O 90: 0.25 -1.18 2.65; Ga 54: 1.08 0.46 2.80; In 10: -0.67 -2.99 -0.50; O 121: -1.37 3.51 0.65; Ga 48: 2.40 1.02 -1.72; O 80: 0.67 2.12 2.23; In 35: -1.84 -0.89 2.40; Ga 61: 1.70 -2.10 1.70; O 140: -2.57 -1.76 -1.94; O 114: -1.18 -0.64 -4.35; Ga 46: -3.14 4.64 -2.01; O 142: 2.66 -2.53 0.12; O 117: 0.39 -3.47 1.29; In 14: 0.87 -0.24 -4.22; O 139: -4.15 3.86 -0.67; Ga 62: -1.61 0.74 -5.50; O 144: 0.51 -3.25 -2.11; In 0: 2.44 -2.37 -1.94; O 105: 3.87 0.57 -0.74; In 31: -3.11 2.83 1.65; Ga 47: -2.36 -1.92 -3.75", "nuclei": [{"nucleus": "²H of atom 179", "is": "an H on metal", "neighbours_(and_how_many_O_each_metal_has)": "In at 1.78 Å (4 O); nearest O at 2.69 and 2.78 Å", "C_Q_MHz": {"r²SCAN": 0.05, "LAK": 0.052, "HSE06": 0.051}, "η": {"r²SCAN": 0.04, "LAK": 0.04, "HSE06": 0.04}}, {"nucleus": "²H of atom 180", "is": "an H on metal", "neighbours_(and_how_many_O_each_metal_has)": "Ga at 1.61 Å (3 O), In at 2.32 Å (5 O), In at 2.34 Å (4 O); nearest O at 2.71 and 2.82 Å", "C_Q_MHz": {"r²SCAN": 0.071, "LAK": 0.074, "HSE06": 0.073}, "η": {"r²SCAN": 0.22, "LAK": 0.22, "HSE06": 0.23}}, {"nucleus": "¹⁷O of atom 140", "is": "the most changed O within 4 Å", "neighbours_(and_how_many_O_each_metal_has)": "Ga at 1.82 Å (4 O), In at 2.13 Å (5 O), In at 2.34 Å (6 O)", "from_the_defect_Å": 3.25, "in_the_perfect_film": "Ga at 1.80 Å (4 O), In at 2.14 Å (6 O), In at 2.22 Å (6 O)", "moved_from_there_Å": 0.24, "in_the_perfect_film_in_r²SCAN": {"C_Q_MHz": 4.74, "η": 0.81}, "C_Q_MHz": {"r²SCAN": -3.89, "LAK": -3.64, "HSE06": -4.09}, "η": {"r²SCAN": 0.9, "LAK": 0.93, "HSE06": 0.89}}, {"nucleus": "¹¹⁵In of atom 29", "is": "the nearest metal to an H on metal", "neighbours": "O at 2.12, 2.12, 2.14 and 2.27 Å; H at 1.78 and 2.34 Å; nearest metal Ga at 3.07 Å", "from_the_defect_Å": 1.78, "in_the_perfect_film": "O at 2.09, 2.09, 2.09, 2.13 and 2.17 Å; nearest metal Ga at 3.21 Å", "moved_from_there_Å": 0.19, "in_the_perfect_film_in_r²SCAN": {"C_Q_MHz": 254, "η": 0.13}, "C_Q_MHz": {"r²SCAN": -337, "LAK": -336, "HSE06": -354}, "η": {"r²SCAN": 0.63, "LAK": 0.63, "HSE06": 0.62}}, {"nucleus": "⁷¹Ga of atom 51", "is": "the nearest metal to an H on metal", "neighbours": "O at 1.84, 1.85 and 1.85 Å; H at 1.61 Å; nearest metal Ga at 3.02 Å", "from_the_defect_Å": 1.61, "in_the_perfect_film": "O at 1.83, 1.85, 1.85 and 1.85 Å; nearest metal Ga at 3.03 Å", "moved_from_there_Å": 0.08, "in_the_perfect_film_in_r²SCAN": {"C_Q_MHz": 12.8, "η": 0.17}, "C_Q_MHz": {"r²SCAN": 12.5, "LAK": 12.3, "HSE06": 12.7}, "η": {"r²SCAN": 0.46, "LAK": 0.46, "HSE06": 0.48}}], "other_atoms_within_4_Å": {"columns": "the atom (and its neighbours), its distance from the defect in Å, C_Q in MHz in the perfect film in r²SCAN, the same here in r²SCAN, LAK and HSE06, and η here in r²SCAN", "rows": ["In 7 (5 O and 1 H, was 6 O) 2.21 -179 115 116 124 0.63", "O 100 (In4) 2.69 -1.72 3.06 2.89 3.20 0.16", "O 150 (In3) 2.71 4.04 4.50 4.18 4.69 0.41", "O 103 (InGa2) 2.78 5.71 5.12 4.74 5.34 0.23", "O 115 (In4) 2.80 -3.30 -3.43 -3.19 -3.60 0.51", "O 131 (In2Ga) 2.82 4.24 4.76 4.44 4.96 0.46", "O 127 (Ga3) 2.82 6.26 6.39 6.02 6.57 0.49", "O 148 (InGa2) 2.87 5.72 5.59 5.17 5.84 0.22", "O 109 (In2Ga) 2.87 5.23 5.18 4.90 5.39 0.33", "O 136 (InGa2, was In2Ga2) 2.91 2.62 4.37 4.08 4.55 0.24", "O 90 (InGa2) 2.91 2.87 2.82 2.63 2.96 0.10", "Ga 54 (4 O) 3.04 22.6 17.8 17.8 -18.5 0.99", "In 10 (4 O) 3.10 -318 -334 -332 -355 0.72", "O 121 (In3) 3.11 5.52 5.92 5.49 6.21 0.41", "Ga 48 (4 O) 3.12 5.3 -5.9 -5.7 -6.1 0.87", "O 80 (In2Ga) 3.15 5.54 5.08 4.71 5.30 0.64", "In 35 (5 O) 3.15 237 -233 -232 -245 0.58", "Ga 61 (5 O) 3.19 6.6 10.3 10.2 10.5 0.41", "O 114 (InGa2) 3.40 5.44 5.46 5.03 5.70 0.34", "Ga 46 (4 O) 3.65 -19.0 -18.0 -18.0 -18.9 0.55", "O 142 (In2Ga) 3.68 6.43 6.46 6.03 6.73 0.20", "O 117 (InGa2) 3.72 6.48 7.04 6.64 7.24 0.38", "In 14 (6 O) 3.73 -141 -162 -160 -170 0.55", "O 139 (In2Ga) 3.78 2.75 2.43 -2.29 2.56 0.96", "Ga 62 (4 O) 3.90 24.7 25.7 25.6 26.5 0.21", "O 144 (In3) 3.91 5.81 5.93 5.43 6.24 0.66", "In 0 (5 O) 3.92 -166 152 150 161 0.95", "O 105 (InGa2) 3.98 5.29 5.08 4.74 5.30 0.43", "In 31 (6 O) 3.98 211 232 229 243 0.41", "Ga 47 (4 O) 4.00 -14.0 -10.0 -10.0 -10.4 0.29"]}, "run_times": ["r²SCAN ground state, with core levels and field gradients, in VASP, 2 runs (180 to 181 atoms): 800 to 1,040 s each on 16 vCPUs (AMD EPYC).", "LAK ground state, with core levels and field gradients, in VASP (181 atoms): 913 s on 16 vCPUs (Intel Xeon).", "HSE06 ground state, with core levels and field gradients, in VASP (181 atoms): 4,337 s on 16 vCPUs (AMD EPYC)."]}